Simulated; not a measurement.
{"formula": "Ag2Au5Al2", "space_group": "C2/m", "property": "Bader charges", "method": {"name": "r²SCAN, with Bader's analysis of the density", "program": "our DFT code", "known_error": "In our tests on over 100 crystals, our DFT code's and VASP's mean charges of an element differed by 0.01 e in the median, and by about 0.3 e at most, in perchlorates, where our DFT code's match a calculation with all the electrons."}, "notes": ["Sites are numbered by element in the order of the structure's list, and are given only where an element's atoms differ by 0.05 e or more.", "A Bader charge is not an oxidation state: in a salt it's usually smaller, and in an alloy it also counts how the atoms share the space.", "Our own script averages the atoms' charges, and gives any maximum of the density on a bond between two like atoms of a non-metal or metalloid to those atoms.", "Electrons between the atoms, as in an electride, count as an atom's unless the density has a maximum there.", "The values leave out spin–orbit coupling."], "values": {"mean_charges_e": {"Ag": 0.13, "Au": -0.8, "Al": 1.86}, "charges_of_unlike_sites_e": {"Au1": -0.7, "Au2": -0.92, "Au3": -0.72}, "mean_basin_volumes_Å3": {"Ag": 15.9, "Au": 21.9, "Al": 7.0}}, "structure": {"cell": {"a": 13.959, "b": 4.32, "c": 5.481, "beta": 109.74}, "sites": [["Ag", "4i", 0.2115, 0, 0.3007], ["Au", "2a", 0, 0, 0], ["Au", "4i", 0.1604, 0, 0.7571], ["Au", "4i", 0.4213, 0, 0.6111], ["Al", "4i", 0.3869, 0, 0.0564]], "relaxed_in": "r²SCAN", "starting_structure": "a calculated one from the Alexandria database"}, "ground_state": {"method": "r²SCAN", "program": "our DFT code", "energy_above_hull_meV_per_atom": 32, "magnetic_order": "none"}, "run_times": {"this_property": ["Our DFT code, r²SCAN single point with Bader charges (9 atoms, 576 k-points): 13 s on 16 vCPUs (AMD EPYC)."]}}